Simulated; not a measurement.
{"formula": "MgV2O6", "space_group": "C2/m", "property": "phonon spectrum", "method": {"name": "harmonic phonons by finite displacements in r²SCAN", "program": "The DFT code for the forces and phonopy 4.13 for the interpolation, with our own scripts for the force constants and sums", "known_error": "In our tests of r²SCAN on insulators without moments, the highest optical frequency at Γ, without any longitudinal shift, was typically 1.3% from the measured one (91 crystals) and the entropy at 298 K 1.2% (62), with nine in ten within about 6 and 4%, but one soft polar mode was 30% too low."}, "notes": ["The force constants are from frozen waves at 6 distinct wavevectors, on a superlattice that is at least 6 Å across.", "The LO–TO splitting is from Born charges and ε∞ found by perturbation theory with r²SCAN.", "The optical frequencies at Γ are without the shift of the longitudinal modes.", "The sums over the modes are given whether or not the crystal survives to each temperature, and leave out anharmonicity and thermal expansion.", "An instability between the calculated wavevectors could be missed, as could a weak one to a uniform strain.", "The Debye temperature is that of a Debye spectrum with the same mean frequency, and can lie far from the usual one, which rests on the sound waves.", "The dispersion's lines are in the reciprocal axes of the conventional cell, and run from Γ up to the wave that doubles the primitive cell. A point with * is interpolated, which is least sure for the lowest branches, and can make a real mode imaginary. At ζ = 0 the longitudinal modes have their shift for that direction. On a superlattice under 10 Å across, a low mode with * can be off by half or more, as one was in our test of HfVGe. Here the interpolation may well make the lowest modes too soft.", "Wavevectors q are in the reciprocal axes of the conventional cell.", "The remaining notes are on the crystal's structure and ground state.", "A real form can lie above another if it is made at high pressure or temperature. DFT can also misrank two forms, as r²SCAN puts rutile above anatase, and hcp Co above bcc.", "In our tests on thirteen oxides of pentavalent V, the gap in r²SCAN was from 13% narrower than the measured one to 30% wider, and more often wider."], "caution": "Some of these results are doubtful; see the notes after them.", "values": {"has_imaginary_modes": false, "highest_frequency_cm-1": 1014, "optical_frequencies_at_gamma_cm-1": [158, 180, 182, 203, 212, 228, 278, 283, 295, 304, 325, 335, 335, 379, 419, 447, 530, 536, 549, 733, 837, 862, 907, 962], "highest_longitudinal_frequency_at_gamma_cm-1": 1014, "frequencies_at_zone_boundary_cm-1": {"q = (0, 0, 1/2)": [42, 82, 105, 129, 134, 176, 205, 233, 249, 273, 282, 283, 327, 338, 338, 340, 395, 407, 473, 531, 536, 570, 733, 838, 893, 958, 975], "q = (1, 0, 0)": [86, 112, 114, 132, 145, 171, 202, 219, 235, 254, 269, 269, 321, 330, 355, 357, 405, 443, 451, 522, 532, 535, 733, 842, 886, 981, 998], "q = (1, 0, 1/2)": [104, 106, 145, 153, 154, 175, 179, 227, 245, 247, 266, 272, 320, 323, 325, 354, 375, 407, 470, 525, 532, 572, 733, 874, 915, 932, 1001], "q = (1/2, 1/2, 0)": [126, 134, 150, 172, 183, 195, 211, 218, 242, 259, 265, 309, 372, 375, 380, 417, 417, 432, 434, 507, 515, 776, 782, 879, 886, 914, 932], "q = (1/2, 1/2, 1/2)": [132, 136, 175, 181, 191, 192, 212, 233, 249, 255, 267, 278, 353, 377, 384, 391, 424, 429, 459, 507, 515, 771, 809, 832, 905, 917, 933]}, "dispersion_cm-1": {"(ζ, 0, 0)": {"ζ = 0": [0, 0, 0, 158, 180, 182, 203, 223, 278, 283, 295, 303, 323, 325, 335, 335, 391, 421, 447, 530, 536, 550, 733, 862, 891, 962, 1007], "ζ = 1/2*": [37, 72, 74, 147, 160, 193, 198, 216, 249, 273, 279, 287, 319, 323, 348, 366, 401, 423, 444, 531, 534, 536, 733, 857, 890, 966, 1006], "ζ = 1": [86, 112, 114, 132, 145, 171, 202, 219, 235, 254, 269, 269, 321, 330, 355, 357, 405, 443, 451, 522, 532, 535, 733, 842, 886, 981, 998]}, "(0, ζ, 0)": {"ζ = 0": [0, 0, 0, 158, 182, 183, 203, 212, 228, 278, 283, 304, 310, 325, 335, 357, 379, 419, 447, 530, 549, 733, 837, 862, 883, 907, 962], "ζ = 1/2*": [146, 149, 157, 164, 168, 198, 208, 219, 233, 256, 264, 317, 360, 367, 388, 415, 428, 432, 434, 505, 519, 768, 811, 835, 910, 918, 929], "ζ = 1": [86, 112, 114, 132, 145, 171, 202, 219, 235, 254, 269, 269, 321, 330, 355, 357, 405, 443, 451, 522, 532, 535, 733, 842, 886, 981, 998]}, "(0, 0, ζ)": {"ζ = 0": [0, 0, 0, 158, 180, 182, 203, 214, 252, 278, 283, 295, 325, 325, 335, 335, 379, 447, 461, 530, 536, 567, 733, 862, 870, 962, 972], "ζ = 1/4*": [26, 52, 71, 144, 155, 185, 199, 226, 258, 274, 278, 291, 326, 328, 336, 343, 380, 430, 469, 530, 536, 568, 733, 846, 886, 960, 974], "ζ = 1/2": [42, 82, 105, 129, 134, 176, 205, 233, 249, 273, 282, 283, 327, 338, 338, 340, 395, 407, 473, 531, 536, 570, 733, 838, 893, 958, 975]}}, "density_of_states": {"bin_width_cm-1": 100, "percent_of_modes": [3, 18, 22, 17, 13, 5, 1, 5, 6, 9, 0]}, "mean_frequency_cm-1": 416, "mean_frequency_by_element_cm-1": {"Mg": 263, "V": 385, "O": 452}, "debye_temperature_of_the_mean_frequency_K": 798, "widest_gap_cm-1": 0, "zero_point_energy_meV_per_atom": 77.4, "vibrational_free_energy_meV_per_atom": {"50 K": 77, "100 K": 76, "200 K": 69, "298 K": 54, "600 K": -24, "1000 K": -181}, "vibrational_entropy_J_per_K_mol_atoms": {"50 K": 0.8, "100 K": 3.7, "200 K": 10.9, "298 K": 17.2, "600 K": 31.5, "1000 K": 43.4}, "isochoric_heat_capacity_J_per_K_mol_atoms": {"50 K": 2.0, "100 K": 6.8, "200 K": 14.0, "298 K": 17.8, "600 K": 22.5, "1000 K": 24.0}, "isochoric_specific_heat_at_298_K_J_per_g_K": 0.723, "mean_on_site_force_constant_N_per_m": {"Mg": 117, "V": 658, "O": 260}, "rms_displacement_along_one_axis_at_298_K_Å": null, "rms_displacement_along_one_axis_at_0_K_Å": null, "rms_displacement_by_axis_at_298_K_Å": null}, "measured": ["The measured highest Raman-active phonon that isn't an LO mode is 925 cm⁻¹, by Raman spectroscopy, on a powder (Vasić et al., Nanomaterials, 2022).", "A measured frequency includes anharmonicity, which a harmonic one leaves out, and a mode that the measurement doesn't see can lie higher.", "Measured: heat capacity 39.47 cal/(mol K) (298 K).", "Measured: heat capacity 39.47 cal/(mol K), or 18.35 J/(K·mol of atoms) (298 K).", "Measured: heat capacity 156.35 J/(mol K) (298 K).", "Measured: highest zone-centre phonon 925 cm⁻¹ (powder, Raman).", "Measured: highest zone-centre phonon 922 cm⁻¹ (monoclinic brannerite-type, powder, 300 K, Raman).", "Measured: standard entropy 160.67 J/(mol K) (298 K).", "Measured: standard entropy 160.8 J/(mol K) (298 K)."], "structure": {"cell": {"a": 9.326, "b": 3.44, "c": 6.784, "beta": 111.57}, "sites": [["Mg", "2a", 0, 0, 0], ["V", "4i", 0.1952, 0, 0.6596], ["O", "4i", 0.0417, 0, 0.7267], ["O", "4i", 0.3085, 0, 0.4364], ["O", "4i", 0.3489, 0, 0.8854]], "relaxed_in": "r²SCAN", "starting_structure": "a measured one from the Crystallography Open Database"}, "ground_state": {"method": "r²SCAN", "program": "dft", "energy_above_hull_meV_per_atom": 13, "magnetic_order": "none"}, "notes_on_the_results": {"notes": ["No mode is imaginary at the wavevectors that were calculated. Between them the interpolation dips to 23i cm⁻¹ in a few modes, which is probably its own error. Calculated directly at q = (1/8, 1/8, 1/4), where it gave 16i, the lowest mode is 43 cm⁻¹.", "The zone's boundary is listed only where a wave doubles the cell. The softest mode there has 46% of its kinetic energy on V, 40% on O and 14% on Mg.", "The spectrum has no gap wider than 6 cm⁻¹.", "The displacements are unsettled and may be far off, and the sums at 50 to 200 K are less sure than the rest, since they rest on the longest waves, which the interpolation makes too soft.", "The remaining notes are on the crystal's structure and ground state.", "The crystal lies 13 meV per atom above another structure of this formula, one built by analogy with a form of NiV₂O₆, in space group C2/c."]}, "run_times": {"this_property": ["r²SCAN single point, 82 runs: from 15 s (9 atoms, 168 k-points) to 99 s (18 atoms, 84 k-points) on 4 vCPUs, summing to 46 min.", "r²SCAN single point, 14 runs (72 atoms, 24 k-points): 58 s to 2.3 min each on 16 vCPUs, summing to 18 min.", "r²SCAN DFPT permittivity and Born charges with their ground state (9 atoms, 108 k-points, 160-point k-mesh for the field's response in a reduced basis): 2.0 min on 16 vCPUs (AMD EPYC).", "phonopy, phonon spectrum and thermal properties from given force constants (9 atoms): 4 s on 4 vCPUs (Intel Xeon).", "phonopy, phonon density of states from given force constants (9 atoms): 2 s on 4 vCPUs (Intel Xeon).", "phonopy, phonon dispersion from given force constants (9 atoms): 1 s on 4 vCPUs (Intel Xeon).", "Together these used 8.3 vCPU-hours."]}}